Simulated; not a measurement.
{"formula": "La8Cu7O19", "space_group": "C2/c", "property": "effective masses", "method": {"name": "r²SCAN without spin–orbit coupling or phonons, as the bare bands' conductivity masses, averaged over each edge's carriers at 300 K", "program": "The DFT code and BoltzTraP2 26.3.1", "known_error": "We have no test on magnets or on bands as narrow as its electrons' and holes', whose masses depend strongly on the functional, and whose real carriers often hop as small polarons."}, "notes": ["A carrier's mass is the harmonic mean over directions.", "The distance to the next band is the least at one k-point, among the states within 0.1 eV of the edge.", "The masses are averaged over magnetic domains.", "The moments are held in their order, which a real crystal may have lost at 300 K. Another order, even of nearly the same energy, can halve or double a heavy mass.", "Values are capped at 50 mₑ. A heavier mass is only rough, and the interpolation's noise can make it far too light.", "The remaining notes are on the crystal's structure and ground state.", "r²SCAN can choose the wrong magnetic order, or give one to a crystal that really has none."], "caution": "The crystal's structure or ground state is in some doubt; see the notes after the results.", "structure": {"cell": {"a": 13.846, "b": 3.76, "c": 34.525, "beta": 99.69}, "sites": [["La", "8f", 0.0531, 0.0063, 0.4233], ["La", "8f", 0.0635, 0.0302, 0.6824], ["La", "8f", 0.1822, 0.0235, 0.7884], ["La", "8f", 0.1989, 0.4542, 0.1066], ["Cu", "4e", 0, 0.4738, 0.25], ["Cu", "8f", 0.0873, 0.3712, 0.5228], ["Cu", "8f", 0.1202, 0.478, 0.3581], ["Cu", "8f", 0.2347, 0.495, 0.9692], ["O", "4e", 0, 0.9735, 0.25], ["O", "8f", 0.0455, 0.445, 0.1282], ["O", "8f", 0.0487, 0.4736, 0.97], ["O", "8f", 0.062, 0.4758, 0.3036], ["O", "8f", 0.1124, 0.0644, 0.5682], ["O", "8f", 0.1205, 0.0228, 0.8579], ["O", "8f", 0.1623, 0.4628, 0.2306], ["O", "8f", 0.1787, 0.4918, 0.4137], ["O", "8f", 0.2213, 0.0396, 0.6646], ["O", "8f", 0.2364, 0.4944, 0.5276]], "relaxed_in": "r²SCAN", "starting_structure": "a calculated one from the Materials Project"}, "values": {"electron_mass_mₑ": 6.1, "electron_masses_by_direction_mₑ": {"along a": 2.7, "along b": 8.1, "normal to the ab plane": "over 50"}, "electron_density_of_states_mass_mₑ": 4.1, "effective_density_of_conduction_states_at_300_K_per_cm3": 2.1e+20, "distance_to_the_next_conduction_band_of_its_spin_eV": 0.0, "hole_mass_mₑ": 3.7, "hole_masses_by_direction_mₑ": {"along b": 2.1, "along a": 2.9, "normal to the ab plane": "over 50"}, "hole_density_of_states_mass_mₑ": 4.2, "effective_density_of_valence_states_at_300_K_per_cm3": 2.1e+20, "distance_to_the_next_valence_band_of_its_spin_eV": 0.0}, "ground_state": {"method": "r²SCAN", "program": "dft", "energy_above_hull_meV_per_atom": 31, "magnetic_order": "antiferromagnetic"}, "notes_on_the_results": {"notes": ["Electrons: 2.70 mₑ along a, 8.10 along b and 3100 normal to the ab plane, with a harmonic mean of 6.07. Their density-of-states mass, with all bands and valleys, is 4.06 mₑ. At the edge's own wavevector, the next band of its spin lies 0.11 eV higher. Among the states within 0.1 eV of the edge, that vertical distance falls to zero.", "Holes: 2.10 mₑ along b, 2.94 along a and 210 normal to the ab plane, with a harmonic mean of 3.65. Their density-of-states mass, with all bands and valleys, is 4.18 mₑ. At the edge's own wavevector, the next band of its spin lies 0.01 eV lower. Among the states within 0.1 eV of the edge, that vertical distance falls to zero.", "The magnetic cell is twice as large as the crystal's primitive cell. That folds the bands, so the next band can be the same one, brought from another wavevector.", "The remaining notes are on the crystal's structure and ground state.", "Without a U, the gap in r²SCAN of a compound with moments on an open d shell can be several times too narrow."]}, "run_times": {"this_property": ["r²SCAN single point with band energies, 16 runs (136 atoms, 30 k-points, spin-polarised): from 5.3 min (bands at 1 k-point) to 14 min (bands at 64 k-points) on 16 vCPUs (AMD EPYC), summing to 3.1 h.", "BoltzTraP2, band interpolation and Boltzmann transport (136 atoms, 36 bands, 180 irreducible k-points): 6 s on 4 vCPUs (Intel Xeon).", "Together these used 50 vCPU-hours."]}}